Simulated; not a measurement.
{"formula": "CaCu2S2", "space_group": "P-3m1", "property": "point defect", "of": {"defect": "Ca vacancy"}, "method": {"name": "HSE06 supercell at one k-point, with the atoms held where r²SCAN left them after a search in PBEsol, and corrected for its size", "program": "VASP 6.6.1, with our DFT code for the band gap and the permittivities, and pydefect 0.10.1 for the correction", "known_error": "This sort of defect wasn't checked systematically, but donors' levels deeper than 0.1 eV were 0.3 eV from measured ones on average, and anion vacancies' 0.5 eV."}, "notes": ["Charges from +2 to −2 were calculated, in a supercell of 60 atoms whose images lie 10.1 Å apart. There, at one mean-value k-point, away from Γ, VASP relaxed nine defect structures with PBEsol, and then, with r²SCAN, the best at each charge that the defect held. A relaxation stops, often at its first step in the second functional, once it is predicted to gain under 4 meV more in the first or 8 meV in the second, and that gain is counted. One that runs out of steps may have up to 50 meV left. The size correction (after Kumagai and Oba) uses a static permittivity of 12.3 to 13.0 by axis.", "At a charge of 0 or above, the vacancy's holes can bond the anions around it in many ways. So further starting structures brought those anions together, or moved one towards the empty site. The most promising new structures, if any, were also relaxed in r²SCAN, and count where it finds them clearly lower. A still lower one isn't ruled out.", "The remaining notes are on the crystal's structure and ground state.", "r²SCAN puts Cu's and Ag's filled d levels too high, so such a compound's gap is typically 0.6 to 1.1 eV too narrow, and can close."], "caution": "Some of these results are doubtful; see the notes after them.", "structure": {"cell": {"a": 3.894, "c": 6.506}, "sites": [["Ca", "1a", 0, 0, 0], ["Cu", "2d", "1/3", "2/3", 0.3744], ["S", "2d", "1/3", "2/3", 0.7412]], "relaxed_in": "r²SCAN", "starting_structure": "a measured one from the Crystallography Open Database"}, "values": {"host_band_gap_eV": 2.42, "stable_charges": null, "transition_levels": [{"charges": "0/-1", "above_valence_band_eV": null, "below_conduction_band_eV": null}, {"charges": "-1/-2", "above_valence_band_eV": null, "below_conduction_band_eV": null}]}, "ground_state": {"method": "r²SCAN", "program": "our DFT code", "energy_above_hull_meV_per_atom": 17, "magnetic_order": "none"}, "notes_on_the_results": {"notes": ["VASP then ran HSE06 on two of the defect's structures and on the perfect cell, with the atoms held. Those are the states that were stable in r²SCAN or might become so, and the hybrid hasn't tested any other charge. The valence-band top is the perfect cell's highest level, moved by r²SCAN's step from its k-point to the true top, and the gap of 2.4 eV is HSE06's by our DFT code.", "As the Fermi level rises through the gap, the defect's charge seems to go from 0 to −1, then −2. (0/−1) isn't settled: at a charge of 0, a further hole may well be held like the one before it, but this method can't show by how much. (−1/−2) isn't settled: at a charge of −1, no state was found that holds its hole, but with a calculated band mass of 0.75 free-electron masses that would be bound too tightly for a hydrogen-like model. It isn't known whether the defect can turn positive.", "Counting from the valence-band top, the study from r²SCAN's energies, in the same gap, has (0/−1) not settled; (−1/−2) not settled. Not all of that study's levels are settled.", "At a charge of −2, its 6 nearest S (at first 2.81 Å away) move by under 0.05 Å on average, and its 6 nearest Cu (at first 3.31 Å away) move by under 0.05 Å on average.", "In HSE06 some of the charge is in a band at a charge of −1, so that state is left out.", "These further numbers aren't settled. A state at a charge of −1 isn't counted, since some of the charge is in a band. If it is counted, then by HSE06's own states, at −1 and −2, (−1/−2) lies 0.36 eV above the valence-band top. The energy of so spread a hole depends on the cell. At its one k-point, the perfect crystal's highest filled level lies 0.14 eV below the valence-band top, and the hole gains up to 0.13 eV by exchange with itself.", "HSE06 often makes so wide a gap too narrow, by a few tenths of an eV or, in the widest, by over 2 eV, so levels may lie further from one edge or both than is given, and one just inside the true gap may be missed.", "The remaining notes are on the crystal's structure and ground state.", "Only estimates put some other structures of this formula higher, so one may still be lower. They rest partly on a stored DFT result in our DFT code's r²SCAN+rVV10, shifted by a fit to the scale of our DFT code's r²SCAN, and partly on a structure that a learned potential relaxed, and DFT didn't."]}, "run_times": {"this_property": ["Our DFT code, r²SCAN single point (5 atoms, 144 k-points): 5 s on 4 vCPUs (AMD EPYC).", "Our DFT code, HSE06 single point with band energies (5 atoms, 144 k-points, bands at 2 k-points): 21 s on 16 vCPUs (AMD EPYC).", "Our DFT code, r²SCAN single point with band energies (5 atoms, 243 k-points, bands at 4 k-points): 5 s on 4 vCPUs (AMD EPYC).", "Our DFT code, r²SCAN DFPT Γ-point phonons, permittivity and Born charges with their ground state (5 atoms, 196 k-points, further k-points of its own for the field's response): 46 s on 4 vCPUs (AMD EPYC).", "pydefect, finite-size charge corrections, 7 runs: 2 to 3 s each on 4 vCPUs, summing to 17 s.", "Its runs, timed or not, include those on the perfect crystal, and the semilocal search for the defect's structures."]}}